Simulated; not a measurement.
{"formula": "TlYP2Se6", "space_group": "P2_1", "property": "orbital make-up of the electronic states", "method": {"name": "r²SCAN+rVV10, with Löwdin's projections of the states", "program": "our DFT code", "known_error": "In our tests on 61 crystals, our DFT code and VASP agreed within 0.05 eV on a centre and 1 point on a share nine times in ten, but another choice of orbitals often changes a share by 10 to 60% of itself, and typically moves a centre by 0.1 eV, or by 0.3 for an early metal's d and 0.7 for a metal's p."}, "notes": ["Our DFT code projects the states on free atoms' orbitals, made orthogonal by Löwdin's method, and our own script averages over energy, so counts and shares are approximate.", "A shell's centre is the mean energy of the middle 80% of its filled states, over all its element's atoms, and its marks are the means around their 10% and 90% points. Its count includes its share of the bonds, so a formally empty shell has one too.", "Energies are from the valence-band top, and states are counted down to −17 eV. A shell may have gaps between its marks, so its centre is a mean and needn't be a level. Weight in a distant band can pull a mark far out, and the centre too.", "The shares of the highest filled and the lowest empty state are means over any states that are degenerate with them. Those within 0.3 eV can differ, since a flatter band nearby can outweigh that state.", "The rest of the states lies in shells that aren't named, such as most elements' outer s, or in no orbital, as between the atoms. Most metals' empty p shells aren't projected on, so their neighbours' counts and shares take in part of that weight.", "The d shell of Y is wide enough to take in part of the neighbours' states, so its weight in the filled states can be too high.", "These states are calculated without spin–orbit coupling, which would split Se 4p and Tl 6p.", "The remaining notes are on the crystal's structure and ground state.", "The gap in r²SCAN+rVV10 is typically 20 to 30% too narrow, by our tests."], "structure": {"cell": {"a": 6.766, "b": 7.538, "c": 10.162, "beta": 90.85}, "sites": [["Tl", "2a", 0.1825, 0, 0.4913], ["Y", "2a", 0.2856, 0.7774, 0.9981], ["P", "2a", 0.1868, 0.2864, 0.8225], ["P", "2a", 0.3127, 0.5063, 0.7013], ["Se", "2a", 0.0912, 0.6911, 0.2602], ["Se", "2a", 0.0998, 0.7179, 0.7297], ["Se", "2a", 0.1285, 0.4113, 0.0163], ["Se", "2a", 0.3519, 0.411, 0.5057], ["Se", "2a", 0.4252, 0.0858, 0.8279], ["Se", "2a", 0.4269, 0.0874, 0.1749]], "relaxed_in": "r²SCAN+rVV10", "starting_structure": "a calculated one from the Materials Project"}, "values": {"filled_shells": {"Tl 6s": {"electrons_per_atom": 2.0, "centre_eV": -4.06, "lower_mark_eV": -5.8, "upper_mark_eV": -0.5}, "Tl 6p": {"electrons_per_atom": 1.0, "centre_eV": null, "lower_mark_eV": null, "upper_mark_eV": -1.1}, "Y 4d": {"electrons_per_atom": 1.7, "centre_eV": null, "lower_mark_eV": null, "upper_mark_eV": -1.0}, "P 3p": {"electrons_per_atom": 3.0, "centre_eV": null, "lower_mark_eV": null, "upper_mark_eV": -2.8}, "Se 4p": {"electrons_per_atom": 4.4, "centre_eV": -2.58, "lower_mark_eV": -6.0, "upper_mark_eV": -0.8}}, "shares_within_0.3_eV_of_the_valence_band_top_percent": {"Se 4p": 75, "Tl 6s": 15, "Y 4d": 2, "P 3p": 2, "Tl 6p": 1, "the rest": 4}, "shares_within_0.3_eV_of_the_conduction_band_bottom_percent": {"Se 4p": 33, "Y 4d": 29, "P 3p": 12, "Tl 6p": 4, "the rest": 23}, "shares_of_the_highest_filled_state_percent": {"Se 4p": 67, "Tl 6s": 23, "P 3p": 2, "Y 4d": 2, "Tl 6p": 1, "the rest": 4}, "shares_of_the_lowest_empty_state_percent": {"Y 4d": 35, "Se 4p": 29, "P 3p": 11, "Tl 6p": 4, "the rest": 21}}, "ground_state": {"method": "r²SCAN+rVV10", "program": "our DFT code", "energy_above_hull_meV_per_atom": 0, "magnetic_order": "none"}, "notes_on_the_results": {"notes": ["Part of Tl 6p lies far down, among the s bands, which pull its lower mark down to −13.9 eV, and can pull its centre too, which comes out at −4.10 eV, so neither is given as a value.", "Part of Y 4d lies far down, among the s bands, which pull its lower mark down to −11.5 eV, and can pull its centre too, which comes out at −3.25 eV, so neither is given as a value.", "Part of P 3p lies far down, among the s bands, which pull its lower mark down to −13.3 eV, and can pull its centre too, which comes out at −6.64 eV, so neither is given as a value."]}, "run_times": {"this_property": ["Our DFT code, r²SCAN+rVV10 single point with density of states (20 atoms, 48 k-points, 384-point k-mesh for the density of states): 2.5 min on 16 vCPUs (AMD EPYC)."]}}